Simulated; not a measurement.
{"formula": "C7H10N2O5", "space_group": "P2_1", "property": "band gap under pressure", "method": {"name": "r²SCAN+rVV10, from cells of slightly less and more volume with the shape and atoms relaxed, at 0 K", "program": "dft", "known_error": "In our tests of r²SCAN on nine mostly stiff crystals without moments, the gap's dE/d ln V was on average 1.0 eV from the measured one and its dE/dP 7 meV per GPa, though a soft crystal's error per GPa can be many times that."}, "notes": ["Its molecules, chains or layers are only weakly bound to one another, so the modulus, and any slope per GPa, is rough.", "The remaining notes are on the crystal's structure and ground state.", "In a crystal of molecules, the gap in r²SCAN+rVV10 was typically 35 to 45% narrower than by G₀W₀ in our tests."], "caution": "Some of these results are doubtful; see the notes after them.", "structure": {"cell": {"a": 6.79, "b": 6.375, "c": 9.098, "beta": 100.21}, "sites": [["C", "2a", 0.1717, 0, 0.3192], ["C", "2a", 0.1845, 0.8599, 0.4571], ["C", "2a", 0.2082, 0.8823, 0.1797], ["C", "2a", 0.2378, 0.0385, 0.064], ["C", "2a", 0.2507, 0.0224, 0.9098], ["C", "2a", 0.2737, 0.244, 0.0939], ["C", "2a", 0.2883, 0.346, 0.2412], ["H", "2a", 0.0231, 0.0718, 0.297], ["H", "2a", 0.0802, 0.7804, 0.1424], ["H", "2a", 0.1522, 0.4306, 0.2538], ["H", "2a", 0.2223, 0.5193, 0.5602], ["H", "2a", 0.2496, 0.8747, 0.7229], ["H", "2a", 0.2991, 0.3465, 0.6867], ["H", "2a", 0.3139, 0.2411, 0.4589], ["H", "2a", 0.3411, 0.7827, 0.2064], ["H", "2a", 0.415, 0.4527, 0.2657], ["H", "2a", 0.4617, 0.109, 0.3628], ["O", "2a", 0.0816, 0.6966, 0.4433], ["O", "2a", 0.2265, 0.8486, 0.8305], ["O", "2a", 0.2987, 0.9226, 0.5737], ["O", "2a", 0.3049, 0.3508, 0.9737], ["O", "2a", 0.3357, 0.4283, 0.6031], ["N", "2a", 0.2896, 0.2067, 0.854], ["N", "2a", 0.3192, 0.1752, 0.3542]], "relaxed_in": "r²SCAN+rVV10", "starting_structure": "a measured one from the Crystallography Open Database"}, "values": {"gap_slope_with_pressure_meV_per_GPa": -73.9, "gap_slope_with_log_volume_eV": 1.43, "least_direct_gap_slope_with_log_volume_eV": 0.95, "hydrostatic_bulk_modulus_GPa": 19.4}, "ground_state": {"method": "r²SCAN+rVV10", "program": "dft", "energy_above_hull_meV_per_atom": 235, "band_gap_eV": 4.75, "magnetic_order": "none"}, "notes_on_the_results": {"notes": ["With 2% less and more volume (steps of 0.02 in ln V), and the shape and atoms relaxed, the pressure changes by +0.42 and −0.35 GPa, which is a bulk modulus of 19.4 GPa. Each 1% of volume changes a by 0.52%, b by 0.31% and c by 0.10%, and the angles too.", "The r²SCAN+rVV10 gap changes by −29 meV when squeezed and by +28 meV when stretched, so dE/d ln V is 1.43 eV and dE/dP is −73.9 meV per GPa.", "The least direct gap changes by −19 meV when squeezed and by +19 meV when stretched, so its dE/d ln V is 0.95 eV and its dE/dP is −49.2 meV per GPa.", "A slope of under 1 eV in the volume is within the method's error, so even its sign is unsure."]}, "run_times": {"this_property": ["r²SCAN+rVV10 relaxation in a fixed cell, 9 runs (48 atoms, 96 k-points): from 36 s (4 steps) to 2.1 min (8 steps) on 16 vCPUs (Intel Xeon), summing to 11 min.", "r²SCAN+rVV10 single point with band energies, 3 runs (48 atoms, 24 k-points): from 17 s (bands at 52 k-points) to 34 s (bands at 59 k-points) on 16 vCPUs (Intel Xeon), summing to 71 s.", "Together these used 3.4 vCPU-hours."]}}